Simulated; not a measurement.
{"formula": "Fe4Pd3Pt2", "space_group": "C2/m", "property": "electric field gradients and quadrupole couplings", "method": {"name": "r²SCAN", "program": "our DFT code", "known_error": "These runs use our DFT code's usual PAW data, as the ground state did."}, "notes": ["The gradients are for atoms at rest. Vzz is the tensor's principal value of largest size. A coupling is the size of eQVzz/h, for the isotope's tabulated quadrupole moment Q (Stone, IAEA, INDC(NDS)-0833, 2021). A site's number counts its element's sites in the structure's order.", "Spin–orbit coupling is left out, which can move the gradients at and beside Pt. In our tests it moved some heavy elements' by next to nothing, and Bi's in Bi₂Se₃ by over half.", "We haven't compared a gradient at Pt with measurement, so the known error doesn't cover it.", "The gradients are those of the magnetic state, whose order, uneven filling of the orbitals or slight distortion can give a site a gradient or an asymmetry that the structure's symmetry forbids. Where it makes a site's atoms differ, the largest is given. An NQR line leaves out the hyperfine field of that order, which would split it.", "The remaining notes are on the crystal's structure and ground state.", "r²SCAN puts the magnetic metals Cr, Fe and Co too low in energy beside many of their compounds, so one that has been made can seem unstable, most of all where that element is among its competing phases.", "r²SCAN can give a metal moments that are too large, or that the real one lacks, and can choose the wrong order."], "structure": {"cell": {"a": 8.406, "b": 3.825, "c": 8.138, "beta": 106.21}, "sites": [["Fe", "4i", 0.0022, 0, 0.3314], ["Fe", "4i", 0.3323, 0, 0.1074], ["Pd", "2a", 0, 0, 0], ["Pd", "4i", 0.336, 0, 0.4382], ["Pt", "4i", 0.3321, 0, 0.7833]], "relaxed_in": "r²SCAN", "starting_structure": "a calculated one from the Alexandria database"}, "values": {"sites": {"Fe1": {"Vzz_1e21_V_per_m2": 0.74, "asymmetry": 0.29}, "Fe2": {"Vzz_1e21_V_per_m2": 4.0, "asymmetry": 0.05}, "Pd1": {"Vzz_1e21_V_per_m2": 3.79, "asymmetry": 0.16, "isotope": "105Pd", "quadrupole_coupling_size_MHz": 60.5, "highest_NQR_line_MHz": 18.1}, "Pd2": {"Vzz_1e21_V_per_m2": 1.38, "asymmetry": 0.75, "isotope": "105Pd", "quadrupole_coupling_size_MHz": 21.9, "highest_NQR_line_MHz": 6.05}, "Pt": {"Vzz_1e21_V_per_m2": 5.19, "asymmetry": 0.51, "Vzz_axis": "at 46° to its shortest bond (to Fe)"}}}, "ground_state": {"method": "r²SCAN", "program": "our DFT code", "energy_above_hull_meV_per_atom": 26, "magnetic_order": "ferromagnetic"}, "notes_on_the_results": {"notes": ["By Löwdin's projections in our DFT code, Pt's d orbitals hold 9.09 electrons, and dxy + dx²−y² − (dxz + dyz)/2 − dz² is 0.00, with z along the axis of Vzz. These counts move charge from anions to cations, so they compare only between sites with like neighbours, and to about 0.03 electron. A positive imbalance makes Vzz more positive, but uneven p orbitals, which aren't counted, often outweigh it.", "The gradient at Pd1, Pd2 and Pt is what is left of large parts that cancel. In our repeats of gradients over 0.3 × 10²¹ V/m² that passed our other checks, our DFT code's and VASP's sizes differed by over a quarter at 3 of 36 sites of Pd.", "At Fe1, Fe2, Pd1 and Pd2, a coarser mesh of k-points may change the gradient by up to a quarter, or by 0.04 × 10²¹ V/m² where it is small."]}, "run_times": {"this_property": ["Our DFT code, r²SCAN single point with electric field gradients (9 atoms, 3,456 k-points, spin-polarised): 2.8 min on 16 vCPUs (Intel Xeon).", "Our DFT code, r²SCAN single point with electric field gradients on a coarser k-mesh as a check (9 atoms, 1,600 k-points, spin-polarised): 3.1 min on 16 vCPUs (Intel Xeon).", "Our DFT code, r²SCAN single point (9 atoms, 768 k-points, spin-polarised): 71 s on 16 vCPUs (AMD EPYC).", "Together these used 1.9 vCPU-hours."]}}